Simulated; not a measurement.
{"formula": "AgNiAuO4", "space_group": "Imma", "property": "orbital make-up of the electronic states", "method": {"name": "r²SCAN+U (U = 2.4 eV on Ni), with Löwdin's projections of the states", "program": "our DFT code", "known_error": "In our tests on eleven compounds of Cr to Ni, VASP's U, which acts on other orbitals than our DFT code's, gave the d states 1 to 9 points more of the valence edge, in one made the lowest empty state another band's, and moved the d states' centre up by up to 0.4 eV and the anion's p down by up to 0.6 in the five where those were compared, while another choice of orbitals often changes a share by 10 to 60% of itself."}, "notes": ["Our DFT code projects the states on free atoms' orbitals, made orthogonal by Löwdin's method, and our own script averages over energy, so counts and shares are approximate.", "A shell's centre is the mean energy of the middle 80% of its filled states, over all its element's atoms, and its marks are the means around their 10% and 90% points. Its count includes its share of the bonds, so a formally empty shell has one too.", "What a shell has below the lowest energy that is counted, as in the 2s bands of N, O and F, is left out, so its count can be short.", "Energies are from the Fermi level, and states are counted down to −12 eV. A shell may have gaps between its marks, so its centre is a mean and needn't be a level. Weight in a distant band can pull a mark far out, and the centre too.", "The U lowers the filled states of the shell that it acts on and raises the empty ones, so these figures depend on its size.", "Densities of states are of both spins, and are converged to about 5%, except beside narrow peaks and in dips. Those at the Fermi level are averaged over about 0.1 eV, so beside a steep edge they take in its tail.", "The rest of the states lies in shells that aren't named, such as most elements' outer s, or in no orbital, as between the atoms. Most metals' empty p shells aren't projected on, so their neighbours' counts and shares take in part of that weight.", "These states are calculated without spin–orbit coupling, which would split Au 5d.", "The remaining notes are on the crystal's structure and ground state.", "r²SCAN+U can choose the wrong magnetic order, or give one to a crystal that really has none."], "caution": "The crystal's structure or ground state is in some doubt; see the notes after the results.", "values": {"filled_shells": {"Ag 4d": {"electrons_per_atom": 9.7, "centre_eV": -2.46, "lower_mark_eV": -4.5, "upper_mark_eV": -0.9}, "Ni 3d": {"electrons_per_atom": 8.2, "centre_eV": -3.2, "lower_mark_eV": -5.8, "upper_mark_eV": -1.5}, "Au 5d": {"electrons_per_atom": 8.4, "centre_eV": -5.99, "lower_mark_eV": -8.0, "upper_mark_eV": -2.7}, "O 2p": {"electrons_per_atom": 5.0, "centre_eV": -4.1, "lower_mark_eV": -7.3, "upper_mark_eV": -1.1}}, "states_at_the_fermi_level_per_eV_per_atom": 0.38, "mean_states_per_eV_per_atom_in_ranges_from_the_fermi_level": {"−1.5 to 0 eV": 0.61, "−0.3 to 0 eV": 0.36, "0 to 0.3 eV": 0.36, "0 to 1.5 eV": 0.37}, "shares_at_the_fermi_level_percent": {"O 2p": 58, "Au 5d": 16, "Ag 4d": 11, "Ni 3d": 10, "the rest": 4}, "states_at_the_fermi_level_per_eV_per_atom_of_its_element": {"Ag 4d": 0.3, "Ni 3d": 0.27, "Au 5d": 0.44, "O 2p": 0.39}}, "structure": {"cell": {"a": 6.031, "b": 6.475, "c": 8.878}, "sites": [["Ag", "4e", 0, 0.25, 0.6519], ["Ni", "4c", 0.25, 0.25, 0.25], ["Au", "4a", 0, 0, 0], ["O", "8h", 0, 0.044, 0.2255], ["O", "8i", 0.214, 0.25, 0.008]], "relaxed_in": "r²SCAN+U (U = 2.4 eV on Ni)", "starting_structure": "a calculated one from the Alexandria database"}, "ground_state": {"method": "r²SCAN+U", "program": "our DFT code", "energy_above_hull_meV_per_atom": 120, "magnetic_order": "ferromagnetic", "kind_of_order_is_decided_in_this_method": false}, "notes_on_the_results": {"notes": ["Within 1.5 eV of the Fermi level the density of states, per eV and atom and averaged over about 0.1 eV, is highest (0.97) at −1.15 eV. Within 1.5 eV of the Fermi level it is lowest (0.15) at +0.75 eV.", "The remaining notes are on the crystal's structure and ground state.", "The magnetic order is undecided, since the lowest states are too close to rank with confidence.", "The electrons with a U may settle in several states, and this is the lowest that a search found in this cell.", "The crystal comes out as a metal with its U, which suits insulators: a U favours moments, and an order of charges or orbitals that would open a gap can be missed."]}, "run_times": {"this_property": ["Our DFT code, r²SCAN+U single point with density of states (14 atoms, 7×7×7 k-mesh, 13×13×13 k-mesh for the density of states, spin-polarised): 72 s on 16 vCPUs (AMD EPYC)."]}}